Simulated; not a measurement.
{"property": "XPS core-level shifts at a defect", "host": "wurtzite GaN", "formula": "GaN", "space_group": "P6_3mc", "defect": "Ca on a site of Ga next to an interstitial Li", "symbol": "Ca_Ga–Li_i(0)", "charge": 0, "series": ["Core-level shifts of Li in wurtzite GaN", "Core-level shifts of Ca in wurtzite GaN", "Core-level shifts of the host's atoms around a guest on a site of Ga next to an interstitial Li in wurtzite GaN"], "method": "Every value is calculated by DFT, and not measured, in the plane-wave PAW program VASP 6.6.1. The cell has 156 sites, on a lattice from r²SCAN in our DFT code, with one mean-value k-point, a cutoff of 410 eV, a finer grid for the density than usual and the PAW files Ca_sv, Ga_d_GW, Li_GW and N. The start is the lowest state of this charge in an earlier search of many sites, shapes and spins, in r²SCAN and HSE06. Its relaxation is in the meta-GGA r²SCAN, as a closed shell. That state's bonds, charges and core levels are used to choose at most three atoms, within 5.5 Å of the defect. On that structure, r²SCAN, the screened hybrid HSE06 and the GGA PBEsol give each one's binding energy as the difference of two total energies (ΔSCF), without and with a whole core hole. Its electron leaves the cell, the valence electrons relax, and the atoms and the other core electrons are held. The hole has no spin, and there is no spin–orbit coupling. Such an energy holds a constant of the PAW file, so only its shift is given, from a reference in the same supercell. Our own code aligns each cell with the perfect one by its far atoms' core levels, and takes out the potential of a charged defect's images, as Kumagai and Oba's point charges (Phys. Rev. B 89, 195205) in the crystal's calculated static permittivity. Bader charges are from critic2, with the smooth valence density summed in the whole density's basins, so they can differ from all-electron ones. The warm-ups start from neutral atoms' density, which in a charged cell draws a harmless warning from VASP's mixer (BRMIX).", "definitions": "A positive shift is to a higher binding energy. It's that between two peaks of one sample, with one Fermi level, in the limit of few defects. A defect that moves the Fermi level also moves all the peaks together, which isn't counted. A charged defect's own potential is counted, with no screening by free carriers or by a nearby defect of the other sign. The initial-state part is from the Kohn–Sham core level in the ground state, and the screening part is the rest, which is negative where the electrons screen the hole better than at the reference. The final state is the one that an SCF with a closed shell reached, and there are no satellites, widths or intensities. Few atoms lie beside a dilute defect, so a shift doesn't show that its peak could be seen. A small v is a vacancy.", "lab_check": "This method missed its lab check, whose mark was a mean miss of 25%. On 36 shifts of a host's atom with one or two known bonds changed, r²SCAN's mean miss was 0.63 eV, or 56% of the measured shifts' mean size (59% in HSE06 and 52% in PBEsol). Of the 34 that were measured at 0.3 eV or more, it gave 33 the right sign and 1 almost no shift, but it gave the smaller shift of Si–H in silicon the wrong sign. All are lines of O, C, Si, Ge or As, so no metal's line was checked, and none was measured at a lone defect in a bulk crystal. They are of the same bond at a surface, at an interface or in a film, where its strain, screening and charge differ. Our shift was too large in 13 of the 14 where our defect was charged (mostly O–H), and too small in 15 of the 22 where it was neutral. On 6 shifts between two forms of a guest, mostly in heavily doped or implanted samples, r²SCAN's mean miss was 2.55 eV (89%), with every sign right. Most of that miss is from two shifts in SiO₂ between forms of opposite charge, which it made about 2.5 times too large.", "known_error": "In our tests in r²SCAN, a cell about twice as large moved 35 shifts at 16 charged defects by a mean 0.02 eV (1.5% of their mean size) and at most 0.08, and 12 shifts at 6 neutral ones by a mean 0.04 eV (6%) and at most 0.15, at a deep defect in silicon. A cutoff of 600 eV with harder PAW files for the light elements moved 20 shifts by a mean 0.01 eV (0.7%). Like atoms' core levels in the perfect cells differ by up to 0.04 eV, and mostly by under 0.01, so a shift of under 0.1 eV means little. Searching 61 defects again, with three times the random moves, found a lower state at 7 of their 183 stable charges (4%).", "lines": [{"line": "Li 1s", "atom": "Li1", "which": "the defect's own Li", "neighbours_in_r²SCAN": "3 N at 1.85 to 1.94 Å and 6 Ga at 2.26 to 2.44 Å", "Bader_charge_in_r²SCAN_e": 0.8, "against": "the line of Li_Ga(-2) in the same crystal", "shift_eV": {"r²SCAN": 3.06, "HSE06": 3.08, "PBEsol": 2.87}, "agreement_between_methods": "The three methods agree on the sign. They span 0.21 eV, or 7% of their mean size.", "parts_in_r²SCAN_eV": {"initial_state": 3.56, "screening": -0.5}, "alignment_and_images_included_in_r²SCAN_eV": 0.76, "reference_sites_in_r²SCAN": [{"neighbours": "4 N at 2.03 to 2.04 Å", "Bader_charge_e": 0.83}]}, {"line": "Ca 2p", "atom": "Ca2", "which": "the defect's own Ca", "neighbours_in_r²SCAN": "4 N at 2.22 to 2.24 Å", "Bader_charge_in_r²SCAN_e": 1.43, "against": "the line of Ca_Ga(-1) in the same crystal", "shift_eV": {"r²SCAN": 0.42, "HSE06": 0.42, "PBEsol": 0.41}, "agreement_between_methods": "The three methods agree on the sign. They span 0.01 eV, or 2% of their mean size.", "parts_in_r²SCAN_eV": {"initial_state": 0.39, "screening": 0.03}, "alignment_and_images_included_in_r²SCAN_eV": 0.33, "reference_sites_in_r²SCAN": [{"neighbours": "4 N at 2.22 to 2.24 Å", "Bader_charge_e": 1.43}]}, {"line": "N 1s", "atom": "N3", "which": "the N whose bonds the defect changes most, or one of several such, which is on or near a site of its own, 1.9 Å from the nearest part of the defect", "neighbours_in_r²SCAN": "1 Li at 1.85 Å, 3 Ga at 1.93 to 1.94 Å and 1 Ca at 2.23 Å", "Bader_charge_in_r²SCAN_e": -1.72, "against": "the line of N in the perfect crystal", "shift_eV": {"r²SCAN": -0.62, "HSE06": -0.62, "PBEsol": -0.61}, "agreement_between_methods": "The three methods agree on the sign. They span 0.01 eV, or 2% of their mean size.", "parts_in_r²SCAN_eV": {"initial_state": -0.78, "screening": 0.16}, "alignment_and_images_included_in_r²SCAN_eV": 0.02, "reference_sites_in_r²SCAN": [{"neighbours": "4 Ga at 1.95 Å", "Bader_charge_e": -1.61}]}], "structure_in_r²SCAN": {"shape": "One Li lies between the sites, with 3 N at 1.85 to 1.94 Å and 6 Ga at 2.26 to 2.44 Å. One Ca lies on a 4-fold site of Ga, with 4 N at 2.22 to 2.24 Å. Those two atoms are 4.08 Å apart.", "largest_force_eV_per_Å": 0.02, "triplet_above_the_closed_shell_at_this_structure_and_k_point_eV": 3.1, "nearest_and_most_shifted_atoms": {"columns": "atom, x, y and z (Å from the defect's middle), Bader charge (e), and initial-state shift (eV; Ca 2p, Ga 2p, Li 1s and N 1s) from its own site in the perfect crystal, or for one of the defect's own atoms from its reference", "rows": ["Li1 -1.667 -0.957 -0.691 +0.80 +3.56", "Ca2 1.667 0.957 0.691 +1.43 +0.39", "N3 -0.177 -0.097 -0.003 -1.72 -0.78", "N4 -3.159 0.010 0.070 -1.66 +0.22", "N5 -1.571 -2.736 0.072 -1.66 +0.22", "N6 1.657 3.067 0.009 -1.67 -1.11", "N7 3.495 -0.100 0.006 -1.67 -1.11", "N8 1.651 0.952 2.928 -1.67 -1.03", "Ga9 -3.222 0.104 -1.944 +1.57 +0.44", "Ga10 -1.519 -2.838 -1.939 +1.57 +0.43", "Ga11 -3.212 -1.852 0.802 +1.57 +0.38", "Ga12 0.098 0.057 -1.920 +1.58 +0.19", "N13 -3.098 -1.790 -2.473 -1.63 +0.30", "Ga14 -1.566 0.995 0.768 +1.58 +0.13", "Ga15 0.075 -1.846 0.769 +1.58 +0.13", "N16 -1.551 0.953 -2.505 -1.62 +0.17"]}, "references": {"Ca_Ga(-1)": "One Ca lies on a 4-fold site of Ga, with 4 N at 2.22 to 2.24 Å.", "Li_Ga(-2)": "One Li lies on a 4-fold site of Ga, with 4 N at 2.03 to 2.04 Å."}, "primitive_cell_Å": ["3.1839 0.0000 0.0000", "-1.5920 2.7574 0.0000", "0.0000 0.0000 5.1846"], "supercell_matrix": [[3, -1, 1], [-2, -3, 2], [1, -2, -2]], "nearest_image_Å": 12.6}, "run_times": ["r²SCAN relaxation in VASP, with core levels and a triplet's single point, 3 runs (156 to 157 atoms): 1,032 to 2,010 s each on 16 vCPUs (AMD EPYC, Intel Xeon).", "r²SCAN relaxation of the perfect cell in VASP, with core levels (156 atoms): 701 s on 16 vCPUs (AMD EPYC).", "r²SCAN single point in VASP, and its Bader charges in critic2, 4 runs (156 to 157 atoms): 462 to 652 s each on 16 vCPUs (AMD EPYC, Intel Xeon).", "r²SCAN single points without a core hole and with each, in VASP, from a semilocal warm-up, 4 runs (156 to 157 atoms): 970 to 1,472 s each on 16 vCPUs (AMD EPYC, Intel Xeon).", "HSE06 single point without a core hole, in VASP, from a semilocal warm-up, 4 runs (156 to 157 atoms): 2,534 to 3,015 s each on 16 vCPUs (AMD EPYC, Intel Xeon).", "HSE06 single point with a core hole, in VASP, from a semilocal warm-up, 6 runs (156 to 157 atoms): 1,786 to 2,891 s each on 16 vCPUs (AMD EPYC, Intel Xeon).", "PBEsol single points without a core hole and with each, in VASP, from a semilocal warm-up, 4 runs (156 to 157 atoms): 424 to 1,484 s each on 16 vCPUs (AMD EPYC).", "PBEsol single point without a core hole, in VASP, from a semilocal warm-up (156 atoms): 181 s on 16 vCPUs (Intel Xeon)."]}